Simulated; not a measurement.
{"formula": "C6H14CuN8O10", "space_group": "P-1", "property": "orbital make-up of the electronic states", "method": {"name": "r²SCAN+rVV10, with Löwdin's projections of the states", "program": "our DFT code", "known_error": "In our tests on 61 crystals, our DFT code and VASP agreed within 0.05 eV on a centre and 1 point on a share nine times in ten, but another choice of orbitals often changes a share by 10 to 60% of itself, and typically moves a centre by 0.1 eV, or by 0.3 for an early metal's d and 0.7 for a metal's p."}, "notes": ["Our DFT code projects the states on free atoms' orbitals, made orthogonal by Löwdin's method, and our own script averages over energy, so counts and shares are approximate.", "A shell's centre is the mean energy of the middle 80% of its filled states, over all its element's atoms, and its marks are the means around their 10% and 90% points. Its count includes its share of the bonds, so a formally empty shell has one too.", "Energies are from the valence-band top, and states are counted down to −12 eV. A shell may have gaps between its marks, so its centre is a mean and needn't be a level. Weight in a distant band can pull a mark far out, and the centre too.", "The shares of the highest filled and the lowest empty state are means over any states that are degenerate with them. Those within 0.3 eV can differ, since a flatter band nearby can outweigh that state.", "The rest of the states lies in shells that aren't named, such as most elements' outer s, or in no orbital, as between the atoms. Most metals' empty p shells aren't projected on, so their neighbours' counts and shares take in part of that weight.", "The remaining notes are on the crystal's structure and ground state.", "r²SCAN binds monovalent Cu in oxides too weakly against divalent Cu and the metal, by about 0.1 eV for each Cu atom in our test against measurement. So it makes Cu₂O unstable against CuO and Cu, though the real one is stable.", "Without a U, the gap in r²SCAN+rVV10 of a compound with moments on an open d shell can be several times too narrow.", "r²SCAN+rVV10 can choose the wrong magnetic order, or give one to a crystal that really has none."], "caution": "Some of these results are doubtful; see the notes after them.", "values": {"filled_shells": {"Cu 3d": {"electrons_per_atom": 9.2, "centre_eV": -2.15, "lower_mark_eV": -4.5, "upper_mark_eV": -0.6}, "C 2p": {"electrons_per_atom": 2.1, "centre_eV": -6.34, "lower_mark_eV": -9.4, "upper_mark_eV": -3.5}, "O 2p": {"electrons_per_atom": 4.6, "centre_eV": -3.86, "lower_mark_eV": -8.5, "upper_mark_eV": -1.1}, "N 2p": {"electrons_per_atom": 3.5, "centre_eV": -5.97, "lower_mark_eV": -10.0, "upper_mark_eV": -0.9}, "H 1s": {"electrons_per_atom": 0.5, "centre_eV": -7.32, "lower_mark_eV": -10.6, "upper_mark_eV": -4.0}}, "shares_within_0.3_eV_of_the_valence_band_top_percent": {"Cu 3d": 54, "O 2p": 39, "N 2p": 3, "C 2p": 1, "the rest": 3}, "shares_within_0.3_eV_of_the_conduction_band_bottom_percent": {"Cu 3d": 62, "O 2p": 29, "C 2p": 4, "N 2p": 1, "the rest": 5}, "shares_of_the_highest_filled_state_percent": {"Cu 3d": 57, "O 2p": 39, "N 2p": 1, "the rest": 3}, "shares_of_the_lowest_empty_state_percent": {"Cu 3d": 62, "O 2p": 28, "C 2p": 4, "the rest": 5}}, "structure": {"cell": {"a": 7.232, "b": 10.102, "c": 10.313, "alpha": 102.06, "beta": 95.45, "gamma": 104.87}, "sites": [["Cu", "2i", 0.0532, 0.3981, 0.0296], ["C", "2i", 0.1933, 0.4999, 0.8092], ["C", "2i", 0.3027, 0.6708, 0.1469], ["C", "2i", 0.3148, 0.0103, 0.8118], ["C", "2i", 0.3287, 0.4986, 0.7062], ["C", "2i", 0.4735, 0.3175, 0.3833], ["C", "2i", 0.493, 0.7688, 0.2253], ["O", "2i", 0.0604, 0.7482, 0.5708], ["O", "2i", 0.0849, 0.2096, 0.0817], ["O", "2i", 0.0988, 0.1619, 0.5586], ["O", "2i", 0.098, 0.5886, 0.8202], ["O", "2i", 0.1905, 0.7214, 0.0857], ["O", "2i", 0.1896, 0.4082, 0.876], ["O", "2i", 0.2133, 0.8806, 0.4509], ["O", "2i", 0.2307, 0.0659, 0.1423], ["O", "2i", 0.2738, 0.5421, 0.1497], ["O", "2i", 0.39, 0.2392, 0.0663], ["N", "2i", 0.0596, 0.8232, 0.487], ["N", "2i", 0.1504, 0.0435, 0.7884], ["N", "2i", 0.2375, 0.1718, 0.0962], ["N", "2i", 0.3184, 0.3643, 0.3659], ["N", "2i", 0.3167, 0.9013, 0.8638], ["N", "2i", 0.3575, 0.6185, 0.6481], ["N", "2i", 0.4609, 0.2066, 0.4364], ["N", "2i", 0.4802, 0.087, 0.7833], ["H", "2i", 0.0274, 0.9907, 0.8171], ["H", "2i", 0.1341, 0.1021, 0.7216], ["H", "2i", 0.1879, 0.3114, 0.386], ["H", "2i", 0.1894, 0.8371, 0.8738], ["H", "2i", 0.2466, 0.6617, 0.6346], ["H", "2i", 0.2717, 0.3983, 0.6303], ["H", "2i", 0.3158, 0.4349, 0.3099], ["H", "2i", 0.3301, 0.1521, 0.4524], ["H", "2i", 0.3932, 0.2712, 0.8171], ["H", "2i", 0.3992, 0.9421, 0.1925], ["H", "2i", 0.4403, 0.8769, 0.8902], ["H", "2i", 0.4217, 0.8283, 0.5442], ["H", "2i", 0.4643, 0.4968, 0.7608], ["H", "2i", 0.4984, 0.7581, 0.3288]], "relaxed_in": "r²SCAN+rVV10", "starting_structure": "a measured one from the Crystallography Open Database"}, "ground_state": {"method": "r²SCAN+rVV10", "program": "our DFT code", "energy_above_hull_meV_per_atom": 287, "magnetic_order": "antiferromagnetic"}, "notes_on_the_results": {"notes": ["What a shell has below the lowest energy that is counted, as in the 2s bands of N, O and F, is left out, so its count can be short. That limit may run through a band here, so the marks and centres of H 1s may depend on it.", "The remaining notes are on the crystal's structure and ground state.", "Its volume ends 6% smaller than in the measured structure from which it began. The calculation leaves out thermal and zero-point expansion."]}, "run_times": {"this_property": ["Our DFT code, r²SCAN+rVV10 single point with density of states (78 atoms, 36 k-points, 288-point k-mesh for the density of states, spin-polarised): 23 min on 16 vCPUs (Intel Xeon)."]}}